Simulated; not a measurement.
{"material": "amorphous SiO₂/largely crystalline HfO₂ with an oxide layer of 50% In and 50% La, at 10.9×10¹⁴ cations/cm²", "family": "thinner and thicker dipole layers between amorphous silica and largely crystalline hafnia", "design": {"dopant": "In", "codopant": "La", "share": 50, "cations": 12}, "added_cations_1e14_per_cm2": {"In": 5.44, "La": 5.44}, "method": "Learned potentials made this structure. NEP89 quenched the two films, and PET-MAD relaxed them, and then, with every mass set to 25 u, melted the middle of the stack at 5000 K, held it at 3200 K for 4.5 ps, cooled it to 1400 K in 9 ps and then to 100 K, and relaxed it. r²SCAN at 500 eV (PAW, Γ point, dipole correction) then relaxed it for up to 12 steps, towards 0.12 eV/Å. Atoms tagged 0 stayed where the potentials put them, and those tagged 2 moved as one body. The undoped stacks' and crystalline oxides' values were calculated beforehand in the DFT code, with the same PAW files. A threshold shift is the vacuum step of a blank, which is the same stack with a layer of HfO₂, less this stack's. The blank's layer has as many cations as this one. What HSE06 adds to the blank is taken from a blank with eight. No cell was tested for whether bonds still join the silica to the hafnia.", "check_against_measurements": "At this dose the method failed its check. With La, Al and Y, mean shifts from the blank were 0.37 V off, where predicting no shift gives 0.29, though the three came out in the measured order. From the stack with no layer, which wasn't the check's zero, they were 0.20 V off. The measured values were interpolated or scaled from other doses, and the other elements and quantities are unchecked at this one. No measured shift was compared for In. Measured with La alone, in other stacks: −55 mV for each 10¹⁴/cm² (Suarez-Segovia et al., IEEE Electron Device Letters), and −0.35 V from a cap of unknown dose (Sato et al., VLSI Symposium 2008).", "limits": "There is no silicon channel, gate metal or fixed charge, and the layer was put at the interface by hand. The potentials have no explicit long-range electrostatics. PET-MAD's energies favour large dipoles more than r²SCAN's do, so it probably exaggerates differences between layers. The slab's free faces can set its gap. The melt's height is fixed by an assumed volume for each oxide, which the added thickness mostly repeats.", "note": "This is one small glass. Its step scatters from glass to glass by 0.6 to 1.2 V, depending on the layer, so only the mean of many is a prediction. A state's shares are as the DFT code divides it among the atoms, and another division would give other shares.", "zero_of_the_shifts": "The blank only adds HfO₂ to HfO₂, which should shift nothing, yet its vacuum step lies 0.41 ± 0.05 V from that of the stack with no layer, for an unknown cause. So the zero of these shifts is unsure by about that much, and those from the blank were mostly more negative than the measured ones.", "threshold_shift_of_all_cells_V": {"mean": -0.712, "standard_error": 0.066, "cells": 126, "mean_from_the_stack_with_no_layer": -0.309}, "r2SCAN": {"vacuum_step_hafnia_less_silica_eV": -1.825, "slab_gap_eV": 3.123, "highest_filled_state_shares": {"Si": 0.03, "O": 0.93, "Hf": 0.0, "La": 0.04, "In": 0.01}, "lowest_empty_state_shares": {"Si": 0.01, "O": 0.58, "Hf": 0.08, "La": 0.03, "In": 0.31}, "threshold_shift_V": -0.146, "largest_force_left_eV_per_angstrom": 0.116, "dopants": {"In": {"effective_coordination_number": 4.7, "oxygen_bond_angstrom": 2.125, "share_of_its_oxygens_on_Si": 0.24, "share_of_its_oxygens_on_Hf": 0.57}, "La": {"effective_coordination_number": 6.03, "oxygen_bond_angstrom": 2.456, "share_of_its_oxygens_on_Si": 0.36, "share_of_its_oxygens_on_Hf": 0.5}}, "Si_O_Si_bridges": 42, "oxygens_on_one_Si": 12, "O_O_bonds": 0}, "structure_from_the_learned_potentials": {"cell_angstrom": [10.5, 10.5, 31.0], "elements": "Si O Si O O Si Si O Si O O O O Si O Si O O O O Si O Si O O Si Si Si O O O O Si O O Si O O O Si O O O Si O Si O O O O O O O Si Si O O O O O O O Si Si Si O Si O O Si O O O Hf O O O Hf Hf O Hf O O O O O O O O O O Hf O O O Hf O O O Hf O O O O O Hf O O O Hf O Hf O Hf Hf O Hf O O O O O Hf Hf O Hf Hf O O O Hf O Hf Hf O O Hf O O O Hf O Hf Hf La O In O O La La O O In In In O O In O O O La La In O O La O O O O O O", "tags": "000011000110111111111010000111101010110101001101010011001110000000001100122111212212122122211111112122112221221221221211122211112212211221222111111111111111111111111111111111", "positions_angstrom": [[4.75, 7.036, 8.816], [2.42, 5.132, 6.07], [0.911, 1.338, 6.335], [9.968, 1.146, 5.566], [8.391, 0.517, 12.139], [7.327, 5.655, 9.485], [4.015, 5.354, 6.448], [6.361, 6.863, 9.026], [9.177, 10.267, 5.999], [10.269, 7.563, 10.067], [5.675, 0.308, 11.984], [8.077, 5.046, 8.168], [0.72, 0.8, 12.349], [4.237, 0.516, 11.223], [6.402, 4.627, 10.383], [9.949, 6.143, 10.865], [2.643, 4.49, 10.661], [10.445, 6.034, 12.381], [3.252, 1.656, 11.8], [1.987, 8.86, 9.716], [1.651, 4.856, 9.486], [4.184, 5.686, 8.056], [2.974, 8.267, 10.863], [8.884, 2.545, 8.28], [4.571, 6.675, 5.659], [6.017, 2.934, 6.422], [1.333, 4.062, 6.663], [7.006, 1.084, 11.5], [9.745, 4.477, 14.682], [7.84, 4.702, 12.828], [3.515, 9.618, 11.606], [9.097, 10.41, 7.639], [2.066, 1.56, 12.942], [2.568, 8.235, 5.679], [4.55, 8.41, 15.202], [8.727, 3.839, 7.307], [7.09, 1.061, 9.876], [4.542, 0.82, 9.657], [7.56, 3.459, 6.218], [8.799, 3.648, 13.635], [10.188, 4.301, 6.67], [6.731, 2.595, 11.947], [1.618, 2.688, 5.829], [0.97, 7.788, 9.031], [1.825, 6.406, 8.975], [9.797, 1.307, 11.758], [4.386, 8.223, 7.755], [9.564, 2.753, 12.506], [6.209, 0.022, 7.674], [9.876, 1.09, 10.146], [0.701, 8.116, 7.497], [10.209, 9.089, 5.478], [0.089, 4.886, 10.021], [5.568, 9.081, 16.285], [6.171, 10.5, 6.044], [0.667, 1.459, 7.934], [8.353, 6.129, 10.62], [5.304, 4.56, 12.895], [4.204, 7.41, 10.265], [5.818, 1.536, 5.583], [7.659, 10.104, 5.469], [1.819, 3.884, 8.185], [4.148, 8.184, 6.133], [5.887, 1.155, 8.784], [1.2, 8.951, 6.193], [4.926, 4.071, 6.03], [9.696, 1.158, 8.525], [5.078, 9.391, 5.543], [1.851, 2.995, 13.601], [6.557, 4.196, 11.929], [1.77, 10.483, 6.204], [5.759, 2.565, 7.993], [3.858, 3.838, 21.081], [4.259, 2.508, 25.107], [0.259, 9.511, 23.519], [6.561, 4.2, 21.772], [0.422, 6.141, 16.694], [5.592, 9.595, 21.382], [6.925, 7.757, 24.004], [1.084, 9.199, 19.496], [4.262, 6.006, 25.106], [3.116, 0.758, 25.529], [8.888, 2.789, 20.723], [5.558, 7.756, 25.477], [3.998, 5.194, 18.701], [0.261, 6.01, 23.518], [5.51, 9.51, 23.52], [2.64, 0.606, 14.125], [0.306, 4.257, 25.473], [8.035, 2.507, 23.715], [8.038, 6.008, 23.714], [0.28, 2.307, 21.324], [1.627, 7.701, 21.907], [8.398, 7.111, 15.793], [8.38, 4.564, 18.077], [7.781, 4.344, 20.108], [6.707, 6.11, 19.554], [4.462, 0.713, 20.796], [8.366, 4.258, 25.526], [10.475, 0.812, 17.366], [5.507, 2.509, 23.52], [3.117, 7.758, 25.528], [7.184, 9.548, 20.023], [10.169, 9.167, 17.162], [0.256, 2.506, 23.516], [9.511, 2.506, 25.103], [3.115, 4.258, 25.531], [10.477, 8.5, 14.299], [5.557, 4.257, 25.476], [9.514, 9.507, 25.107], [1.519, 0.75, 21.889], [9.51, 6.006, 25.104], [0.309, 0.759, 25.476], [7.45, 6.45, 17.411], [1.674, 4.258, 24.003], [2.787, 9.509, 23.716], [0.678, 7.575, 18.177], [5.51, 6.007, 23.519], [4.331, 8.431, 20.46], [9.684, 0.418, 20.841], [8.476, 1.18, 18.131], [8.368, 0.76, 25.531], [4.261, 9.508, 25.105], [6.924, 0.758, 24.005], [6.604, 7.749, 21.876], [0.589, 9.468, 21.371], [9.078, 9.017, 15.552], [7.009, 9.716, 15.682], [2.784, 2.509, 23.718], [2.788, 6.007, 23.717], [5.239, 2.497, 21.412], [5.557, 0.759, 25.478], [1.674, 0.757, 24.002], [0.375, 6.127, 21.381], [9.66, 8.022, 21.352], [8.036, 9.508, 23.723], [1.676, 7.758, 24.002], [3.511, 2.469, 18.244], [8.367, 7.755, 25.53], [0.308, 7.759, 25.475], [6.923, 4.258, 24.002], [8.962, 5.679, 20.949], [8.016, 7.618, 20.364], [7.956, 0.991, 20.073], [2.871, 2.155, 15.944], [2.2, 6.522, 14.61], [9.995, 4.326, 16.822], [1.843, 0.357, 17.115], [5.678, 2.322, 16.283], [2.466, 8.786, 14.013], [3.281, 10.11, 18.787], [1.113, 4.23, 21.771], [1.126, 5.995, 19.519], [0.085, 6.407, 14.436], [2.46, 3.918, 19.455], [5.245, 3.557, 17.973], [6.107, 5.09, 16.635], [6.8, 0.913, 21.853], [5.843, 3.93, 14.867], [2.496, 7.97, 17.588], [2.4, 7.429, 12.086], [6.41, 2.679, 19.62], [3.76, 6.375, 16.513], [4.736, 6.164, 21.053], [7.429, 1.279, 16.173], [9.368, 0.591, 15.661], [0.545, 2.636, 16.717], [2.834, 5.002, 12.813], [4.88, 10.249, 17.14], [7.737, 2.863, 14.64], [8.91, 7.358, 18.592], [5.964, 7.81, 17.265], [0.972, 2.477, 19.514], [3.827, 4.261, 15.312]]}, "structure_after_r2SCAN": {"cell_angstrom": [10.5, 10.5, 31.0], "elements": "Si O Si O O Si Si O Si O O O O Si O Si O O O O Si O Si O O Si Si Si O O O O Si O O Si O O O Si O O O Si O Si O O O O O O O Si Si O O O O O O O Si Si Si O Si O O Si O O O Hf O O O Hf Hf O Hf O O O O O O O O O O Hf O O O Hf O O O Hf O O O O O Hf O O O Hf O Hf O Hf Hf O Hf O O O O O Hf Hf O Hf Hf O O O Hf O Hf Hf O O Hf O O O Hf O Hf Hf La O In O O La La O O In In In O O In O O O La La In O O La O O O O O O", "tags": "000011000110111111111010000111101010110101001101010011001110000000001100122111212212122122211111112122112221221221221211122211112212211221222111111111111111111111111111111111", "positions_angstrom": [[4.75, 7.036, 8.816], [2.42, 5.132, 6.07], [0.911, 1.338, 6.335], [9.968, 1.146, 5.566], [8.312, 0.461, 12.131], [7.315, 5.646, 9.472], [4.015, 5.354, 6.448], [6.361, 6.863, 9.026], [9.177, 10.267, 5.999], [10.272, 7.548, 10.066], [5.609, 0.288, 11.962], [8.077, 5.046, 8.168], [0.644, 0.733, 12.338], [4.187, 0.506, 11.177], [6.378, 4.599, 10.328], [9.926, 6.119, 10.83], [2.611, 4.488, 10.652], [10.429, 5.953, 12.341], [3.171, 1.658, 11.678], [1.981, 8.871, 9.688], [1.636, 4.86, 9.469], [4.184, 5.686, 8.056], [2.959, 8.275, 10.84], [8.884, 2.545, 8.28], [4.571, 6.675, 5.659], [6.017, 2.934, 6.422], [1.333, 4.062, 6.663], [6.941, 1.065, 11.492], [9.572, 4.415, 14.634], [7.734, 4.677, 12.763], [3.458, 9.625, 11.59], [9.097, 10.41, 7.639], [2.008, 1.549, 12.827], [2.568, 8.235, 5.679], [4.186, 8.464, 15.092], [8.727, 3.839, 7.307], [7.076, 1.069, 9.879], [4.528, 0.784, 9.618], [7.56, 3.459, 6.218], [8.63, 3.59, 13.591], [10.188, 4.301, 6.67], [6.617, 2.569, 11.94], [1.618, 2.688, 5.829], [0.97, 7.788, 9.031], [1.829, 6.41, 8.976], [9.716, 1.254, 11.751], [4.386, 8.223, 7.755], [9.441, 2.693, 12.492], [6.209, 0.022, 7.674], [9.837, 1.061, 10.144], [0.701, 8.116, 7.497], [10.209, 9.089, 5.478], [0.061, 4.881, 9.962], [5.25, 9.098, 16.147], [6.171, 10.5, 6.044], [0.667, 1.459, 7.934], [8.33, 6.133, 10.61], [5.17, 4.567, 12.8], [4.201, 7.427, 10.262], [5.818, 1.536, 5.583], [7.659, 10.104, 5.469], [1.819, 3.884, 8.185], [4.148, 8.184, 6.133], [5.887, 1.155, 8.784], [1.2, 8.951, 6.193], [4.926, 4.071, 6.03], [9.696, 1.158, 8.525], [5.078, 9.391, 5.543], [1.708, 2.975, 13.464], [6.449, 4.173, 11.875], [1.77, 10.483, 6.204], [5.759, 2.565, 7.993], [3.45, 3.875, 20.928], [3.803, 2.567, 24.952], [-0.198, 9.571, 23.363], [6.128, 4.258, 21.62], [0.108, 6.078, 16.623], [5.193, 9.647, 21.22], [6.469, 7.817, 23.849], [0.635, 9.299, 19.293], [3.805, 6.066, 24.95], [2.66, 0.818, 25.373], [8.471, 2.833, 20.602], [5.102, 7.816, 25.321], [3.653, 5.218, 18.557], [-0.195, 6.069, 23.363], [5.053, 9.57, 23.365], [2.628, 0.636, 14.019], [-0.15, 4.317, 25.318], [7.579, 2.567, 23.56], [7.581, 6.068, 23.558], [-0.134, 2.375, 21.172], [1.209, 7.767, 21.751], [8.083, 7.058, 15.612], [8.057, 4.593, 17.992], [7.382, 4.395, 19.98], [6.326, 6.156, 19.4], [4.064, 0.762, 20.632], [7.909, 4.318, 25.371], [10.117, 0.688, 17.158], [5.05, 2.568, 23.364], [2.661, 7.818, 25.372], [6.789, 9.599, 19.876], [9.827, 9.072, 16.893], [-0.2, 2.566, 23.36], [9.054, 2.566, 24.948], [2.658, 4.318, 25.376], [10.136, 8.448, 14.076], [5.1, 4.316, 25.32], [9.057, 9.566, 24.951], [1.098, 0.808, 21.735], [9.054, 6.066, 24.948], [-0.147, 0.818, 25.32], [7.153, 6.453, 17.256], [1.218, 4.318, 23.847], [2.331, 9.568, 23.561], [0.327, 7.58, 18.025], [5.053, 6.067, 23.364], [3.94, 8.488, 20.284], [9.286, 0.476, 20.671], [8.139, 1.14, 17.971], [7.911, 0.819, 25.375], [3.805, 9.568, 24.95], [6.468, 0.818, 23.85], [6.186, 7.807, 21.724], [0.179, 9.527, 21.194], [8.714, 8.968, 15.288], [6.662, 9.704, 15.483], [2.328, 2.568, 23.562], [2.332, 6.066, 23.561], [4.835, 2.542, 21.254], [5.101, 0.819, 25.322], [1.217, 0.817, 23.846], [-0.045, 6.182, 21.243], [9.252, 8.086, 21.202], [7.58, 9.568, 23.567], [1.22, 7.817, 23.847], [3.129, 2.492, 18.106], [7.911, 7.815, 25.375], [-0.148, 7.819, 25.319], [6.467, 4.317, 23.847], [8.551, 5.738, 20.817], [7.615, 7.672, 20.209], [7.568, 1.036, 19.907], [2.495, 2.212, 15.801], [1.927, 6.584, 14.575], [9.675, 4.251, 16.778], [1.498, 0.302, 16.847], [5.359, 2.308, 16.132], [2.106, 8.85, 13.918], [2.912, 10.142, 18.608], [0.702, 4.293, 21.662], [0.752, 6.039, 19.413], [-0.172, 6.368, 14.395], [2.089, 3.982, 19.293], [4.881, 3.552, 17.804], [5.819, 5.069, 16.529], [6.387, 0.966, 21.697], [5.593, 3.914, 14.763], [2.151, 7.977, 17.489], [2.321, 7.443, 12.033], [6.027, 2.718, 19.464], [3.481, 6.419, 16.394], [4.348, 6.208, 20.868], [7.099, 1.244, 16.028], [9.035, 0.524, 15.459], [0.173, 2.542, 16.582], [2.653, 5.056, 12.788], [4.622, 10.244, 17.079], [7.528, 2.858, 14.591], [8.544, 7.42, 18.456], [5.666, 7.799, 17.083], [0.555, 2.633, 19.381], [3.56, 4.3, 15.209]]}, "run_times": ["melt and quench of 2 cells with the learned potential PET-MAD, 64 runs (174 atoms): 2,218 to 4,965 s each on 4 vCPUs (AMD EPYC, Intel Xeon).", "r²SCAN relaxation, 128 runs (174 atoms): 149 to 1,180 s each on 16 vCPUs (AMD EPYC, Intel Xeon).", "HSE06 single point, 4 runs (174 atoms): 470 to 795 s each on 16 vCPUs (AMD EPYC, Intel Xeon)."]}